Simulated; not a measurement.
{"formula": "SrZn2As2", "space_group": "I4/mmm", "property": "refractive index and optical absorption", "method": {"name": "r²SCAN by independent particles, moved to HSE06's gap, without excitons, local fields, phonons or spin–orbit coupling", "program": "dft", "known_error": "In our tests on 54 crystals with direct gaps over 1.2 eV, it missed the refractive index measured below the gap by 3% on average, while Abbe numbers were about a quarter too high, and absorption near the edge was often only half the measured."}, "notes": ["Coordinates of k are in the reciprocal axes of the conventional cell."], "caution": "Some of these results are doubtful; see the notes after them.", "values": {"refractive_index_at_long_wavelengths": 3.36, "electronic_permittivity": 11.3, "refractive_index_at_589_nm": 3.94, "refractive_index_at_589_nm_by_polarisation": {"across c": 3.78, "along c": 4.24}, "birefringence_at_long_wavelengths": 0.162, "birefringence_at_589_nm": 0.459, "abbe_number": null, "onset_of_direct_absorption_at_1_per_μm_eV": 1.42, "onset_above_band_gap_eV": 0.71, "onset_of_direct_absorption_at_10_per_μm_eV": 2.48, "direct_absorption_at_589_nm_per_μm": 5.8, "efficiency_of_an_ideal_solar_cell_0.5_μm_thick_by_direct_absorption_percent": 12.9}, "structure": {"cell": {"a": 4.029, "c": 13.391}, "sites": [["Sr", "2a", 0, 0, 0], ["Zn", "4d", 0, 0.5, 0.25], ["As", "4e", 0, 0, 0.3671]], "relaxed_in": "r²SCAN", "starting_structure": "a calculated one from the Open Quantum Materials Database"}, "ground_state": {"method": "r²SCAN", "program": "dft", "energy_above_hull_meV_per_atom": 78, "magnetic_order": "none"}, "notes_on_the_results": {"notes": ["Every transition is moved up by 0.33 eV, which makes the least direct gap 1.17 eV, as in HSE06. The band gap in HSE06 is 0.72 eV, and without phonons nothing is absorbed between the two.", "The transition across r²SCAN's least direct gap, at the zone-boundary point k = (0, 0, 1), is forbidden or nearly so: its Kane energy 2|p|²/m is under 0.01 eV. The first transition at that point whose mean Kane energy is 1 eV or more lies 2.04 eV higher.", "Some polarisation reaches 1 per μm at 1.36 eV, and at 1.67 eV all of them do, a spread of 0.31 eV. By axis, it is first reached at 1.36 eV across c and 1.67 eV along c.", "Up to 8 eV, the mean ε₂, smoothed by 0.1 eV, has a peak of 21 at 4.1 eV.", "Light of 589 nm lies above the direct gap, so the index there is the real part of a complex one, which we haven't tested and which can change fast with the wavelength. The mean index rises by 0.5778 from 656 to 486 nm, for an Abbe number of 5.1, which doesn't count, since the crystal absorbs at or near those wavelengths.", "Sunlight (AM1.5G) offers 59.8 mA/cm² above the band gap of 0.72 eV, of which a film 500 nm thick on a mirror, with no reflection at its front, absorbs 32.9 by direct transitions. With only the radiative loss of a perfect absorber with that gap, a film's efficiency would be 12.9%. With so indirect a gap a real film also absorbs with a phonon's help, as silicon does, and could be far more efficient.", "The onsets share the error of HSE06's gap. In our tests on 27 semiconductors to which it gave under 1 eV, HSE06 missed the measured gap by 0.2 eV on average.", "The remaining notes are on the crystal's structure and ground state.", "The crystal lies 78 meV per atom above another structure of this formula, one from the Materials Project in space group P-3m1.", "In r²SCAN, a gap as narrow as this crystal's is often half the real one, or less."]}, "run_times": {"this_property": ["HSE06 single point with band energies (5 atoms, 147 k-points, bands at 5 k-points): 12 s on 16 vCPUs (Intel Xeon).", "r²SCAN single point with independent-particle optics (5 atoms, 288 k-points, 144-point k-mesh for the optics, 59 bands, k·p interpolation between the k-points): 20 s on 4 vCPUs (Intel Xeon).", "r²SCAN single point with independent-particle optics (5 atoms, 288 k-points, 1 k-point for the optics, 13 empty bands): 9 s on 4 vCPUs (AMD EPYC).", "Together these used 5.1 vCPU-minutes."]}}